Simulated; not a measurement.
{"material": "amorphous C₃₄Si₃₀N₁₉H₁₇ at 2.119 g/cm³", "nominal_atomic_percent": {"C": 34.0, "H": 17.0, "N": 19.0, "Si": 30.0}, "how_its_cells_were_made": "Learned potentials (NEPs) cooled 6 melts of about 113 atoms (starting temperature 3800 to 4000 K) at 8.2 to 8.8 K/ps, at the stated density. Of several coolings of each, the amorphous one of lowest energy was annealed by the learned potential PET-MAD. The amorphous ones were 6 from NEP89. VASP, in r²SCAN+rVV10 without spin, then relaxed each glass's atoms at 0 K. Springs hindered gas molecules from forming while it was hot. The density is an input. So fast a quench leaves far more dangling bonds than a real film has, and the composition may really crystallise or unmix.", "cell": "Number 1 of 6. One cell's values scatter about the glass's.", "atoms_in_the_cell": {"C": 38, "H": 19, "N": 21, "Si": 34}, "structure": {"method": "A learned potential's quench, last relaxed in r²SCAN+rVV10 by our DFT code.", "cubic_cell_side_angstrom": 11.056, "positions_angstrom": {"C": [[3.63, 1.25, 4.13], [1.19, 6.42, 3.18], [0.52, 9.25, 9.14], [9.28, 10.87, 5.66], [9.22, 3.44, 0.11], [2.77, 2.33, 8.8], [6.53, 0.29, 7.59], [9.67, 5.61, 10.21], [7.04, 7.79, 6.63], [5.95, 5.97, 10.93], [5.45, 10.68, 0.53], [8.92, 2.58, 1.3], [1.29, 2.33, 8.63], [0.08, 4.36, 2.83], [9.3, 2.93, 9.88], [3.32, 2.67, 9.98], [11.03, 5.49, 3.6], [9.76, 9.58, 5.67], [6.52, 8.06, 7.8], [5.28, 10.95, 10.28], [9.2, 9.88, 1.27], [9.36, 4.82, 0.26], [9.71, 5.04, 8.96], [8.17, 10.29, 10.06], [7.68, 2.45, 6.25], [1.22, 0.08, 1.55], [8.1, 10.08, 0.46], [10.63, 9.98, 9.83], [6.5, 2.85, 9.4], [3.35, 4.23, 3.43], [0.1, 9.2, 5.74], [9.41, 3.65, 8.72], [4.91, 4.91, 0.21], [4.26, 1.26, 2.65], [9.33, 10.35, 9.33], [6.02, 8.5, 8.92], [2.26, 7.01, 4.1], [6.72, 10.11, 1.15]], "H": [[5.58, 5.23, 8.05], [0.9, 1.32, 8.43], [9.83, 6.68, 10.33], [6.42, 6.37, 0.79], [6.75, 5.62, 10.28], [6.48, 9.06, 1.4], [7.83, 2.57, 1.47], [4.29, 0.22, 9.94], [0.77, 2.73, 9.51], [7.14, 2.2, 10.0], [7.04, 3.81, 9.36], [9.21, 1.55, 1.1], [2.61, 2.84, 10.8], [0.79, 7.17, 2.49], [9.21, 5.28, 1.23], [9.25, 10.55, 8.26], [6.87, 10.57, 2.14], [4.96, 9.27, 6.45], [9.0, 9.82, 2.34]], "N": [[10.64, 2.43, 6.34], [8.34, 6.86, 4.67], [3.62, 0.4, 6.65], [2.97, 9.41, 4.85], [8.55, 4.07, 3.87], [3.66, 5.48, 6.31], [10.08, 7.36, 7.18], [10.33, 1.68, 3.61], [1.82, 7.64, 6.94], [4.97, 7.07, 4.3], [6.3, 5.02, 5.5], [0.9, 5.01, 7.13], [5.3, 3.67, 1.02], [1.08, 0.42, 4.83], [6.05, 2.82, 3.76], [6.2, 0.14, 5.04], [2.34, 10.89, 1.01], [2.33, 2.83, 6.06], [3.93, 9.11, 2.24], [9.4, 4.87, 6.24], [4.99, 2.94, 6.94]], "Si": [[0.95, 1.29, 3.25], [4.99, 3.27, 10.41], [5.01, 7.45, 10.12], [0.97, 3.24, 7.0], [3.7, 8.27, 3.73], [5.19, 10.7, 6.47], [10.96, 9.87, 0.64], [2.57, 2.74, 4.32], [7.14, 3.62, 4.81], [10.35, 5.69, 7.38], [6.55, 6.73, 5.13], [2.75, 0.02, 5.15], [5.43, 1.26, 4.07], [0.37, 8.46, 7.44], [1.89, 4.9, 2.31], [3.98, 10.83, 1.67], [6.41, 2.18, 7.66], [5.11, 4.67, 6.76], [10.57, 1.1, 5.25], [3.2, 5.69, 0.54], [9.35, 5.43, 4.59], [2.32, 6.02, 7.31], [2.78, 6.57, 9.53], [1.7, 8.3, 5.33], [6.54, 10.34, 9.13], [3.65, 5.82, 4.57], [8.81, 7.9, 6.06], [4.76, 3.15, 2.55], [1.63, 8.44, 10.51], [9.69, 3.13, 2.92], [3.51, 2.08, 7.09], [9.22, 3.25, 6.86], [3.6, 8.14, 0.77], [7.61, 0.55, 6.04]]}}, "density": {"method": "It's an input.", "g_per_cm3": 2.12}, "pressure": {"method": "The static pressure at that density, in r²SCAN+rVV10 by our DFT code.", "known_error": "It was within 1.5 GPa of VASP's in 19 films. It depends on the quench, and isn't a prediction of a deposited film's stress.", "gpa": -2.4}, "thermal_conductivity": {"method": "Calculated by the harmonic theory of Allen and Feldman, in r²SCAN+rVV10 without spin, by our plane-wave PAW DFT code. That relaxed the cell's atoms again at its volume, to 0.003 eV/Å, and found its force constants by perturbation theory, at 500 eV and the k-point (¼, ¼, ¼). They were interpolated to 4×4×4 wavevectors. The long-ranged forces of the Born charges are left out in this cell, where the filled and empty levels at that k-point, which may be a defect's, lie within 0.5 eV, and the levels there are smeared by 0.05 eV. A mode's diffusivity sums its couplings to the others by the heat flux, and we gave that sum's delta function a Gaussian's standard deviation of 1.9 meV, which is four spacings of the lower half of the modes. The modes have Bose–Einstein statistics, and the structure is frozen at every temperature. Anharmonicity, the long free paths of sound waves, any electrons' heat and a film's interfaces are left out.", "known_error": "It failed its check, and can read far too low. For 17 films of silicon nitride, silicon and carbon at room temperature, it gave a median 0.7 of the measured value, and 0.4 to 1.0 for eight in ten. It told them apart no better than one constant does. Hydrogenated silicon came out at a third of the measured value, and a bulk diamond-like carbon at under a tenth. Three carbon films read 0.8 to 1.5 at room temperature, and 0.4 to 0.9 at 100 K.", "cautions": ["Some of these results are doubtful; see the notes after them."], "at_300_k_w_per_m_k": 0.849, "along_x_y_and_z_at_300_k_w_per_m_k": [1.01, 0.751, 0.785], "by_temperature_w_per_m_k": {"100 K": 0.361, "150 K": 0.549, "200 K": 0.685, "250 K": 0.781, "300 K": 0.849, "400 K": 0.934, "500 K": 0.982, "600 K": 1.01}, "notes_on_the_results": {"cautions": ["In this cell, halving or doubling the Gaussian changes the value at 100 K by 11%."]}}, "run_times": ["r²SCAN+rVV10 relaxation, perturbation theory and Allen–Feldman sums in our DFT code (112 atoms): 842 s on 16 vCPUs (AMD EPYC)."]}